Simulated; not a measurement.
{"formula": "LiGaO2", "space_group": "Pna2_1", "property": "second-order optical susceptibility", "method": {"name": "r²SCAN perturbation theory to third order, for the electrons at low frequency with the ions held", "program": "Our DFT code, with our own scripts for the figures over directions", "known_error": "In our tests on 17 crystals with gaps over 1.5 eV in r²SCAN, a main entry was typically 15% from the one measured with infrared light and at worst 3 times it, in NaNO₂, and small entries were far rougher."}, "notes": ["The response has local fields but no excitons, and keeps r²SCAN's own gap, which is about 4.0 eV on its k-mesh, though a mesh can miss the band edges.", "d is half of χ⁽²⁾, in Voigt's notation with x, y and z along a, b and c. Symmetry, and Kleinman's at low frequency, gives the entries that aren't listed, and all change sign in the inverted crystal.", "A powder's d is Kurtz and Perry's root mean square over orientations, which ignores phase matching. The largest d is a size, without its sign.", "Miller's ratio is the powder's d over the cube of the mean linear susceptibility.", "The remaining notes are on the crystal's structure and ground state.", "The gap in r²SCAN is typically 20 to 30% too narrow, by our tests."], "caution": "The crystal's structure or ground state is in some doubt; see the notes after the results.", "structure": {"cell": {"a": 5.395, "b": 6.351, "c": 5.008}, "sites": [["Li", "4a", 0.0821, 0.1244, 0], ["Ga", "4a", 0.0827, 0.6261, -0.0043], ["O", "4a", 0.0699, 0.6133, 0.6259], ["O", "4a", 0.0912, 0.1375, 0.6052]], "relaxed_in": "r²SCAN", "starting_structure": "a measured one from the Crystallography Open Database"}, "values": {"powder_d_pm_per_V": 0.44, "largest_d_with_pump_and_harmonic_polarised_alike_pm_per_V": 1.02, "light_polarised_for_that_d": "along c", "d_pm_per_V": {"d33": 1.02, "d32": -0.33, "d31": 0.05}, "refractive_indices_for_light_polarised": {"along a": 1.773, "along b": 1.742, "along c": 1.772}, "miller_ratio_pm_per_V": 0.047}, "measured": ["Measured: refractive index 1.6955 (single crystal, at 2600 nm, least principal value).", "Measured: refractive index 1.7617 (single crystal, at 620 nm, greatest principal value).", "Measured: refractive index 1.7477 (single crystal, at 500 nm, least principal value).", "Measured: refractive index 1.7604 (single crystal, at 660 nm, greatest principal value).", "Measured: refractive index 1.7351 (single crystal, at 580 nm, least principal value)."], "ground_state": {"method": "r²SCAN", "program": "our DFT code", "energy_above_hull_meV_per_atom": 0, "magnetic_order": "none"}, "notes_on_the_results": {"notes": ["The remaining notes are on the crystal's structure and ground state.", "Only estimates put some other structures of this formula higher, so one may still be lower. They rest partly on a stored DFT result in ABINIT's r²SCAN, shifted by a fit to the scale of our DFT code's r²SCAN, and partly on a structure that a learned potential relaxed, and DFT didn't."]}, "run_times": {"this_property": ["Our DFT code, r²SCAN DFPT Raman tensors and χ⁽²⁾ with their ground state (16 atoms, 3×3×3 k-mesh, 100-point k-mesh for the density and further k-points of its own for the field's response): 30 s on 16 vCPUs (AMD EPYC)."]}}